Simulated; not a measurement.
{"formula": "YB2C", "space_group": "P4_2/mbc", "property": "Bader charges", "method": {"name": "r²SCAN, with Bader's analysis of the density", "program": "our DFT code", "known_error": "In our tests on over 100 crystals, our DFT code's and VASP's mean charges of an element differed by 0.01 e in the median, and by about 0.3 e at most, in perchlorates, where our DFT code's match a calculation with all the electrons."}, "notes": ["Sites are numbered by element in the order of the structure's list, and are given only where an element's atoms differ by 0.05 e or more.", "A Bader charge is not an oxidation state: in a salt it's usually smaller, and in an alloy it also counts how the atoms share the space.", "Our own script averages the atoms' charges, and gives any maximum of the density on a bond between two like atoms of a non-metal or metalloid to those atoms.", "Electrons between the atoms, as in an electride, count as an atom's unless the density has a maximum there."], "structure": {"cell": {"a": 6.789, "c": 7.483}, "sites": [["Y", "8g", 0.1908, 0.6908, 0.25], ["B", "8h", 0.0344, 0.1514, 0], ["B", "8h", 0.0948, 0.4025, 0], ["C", "8h", 0.1772, 0.9593, 0]], "relaxed_in": "r²SCAN", "starting_structure": "a calculated one from the Materials Project"}, "values": {"mean_charges_e": {"Y": 1.76, "B": 0.37, "C": -2.51}, "charges_of_unlike_sites_e": {"B1": 0.65, "B2": 0.1}, "mean_basin_volumes_Å3": {"Y": 13.4, "B": 7.8, "C": 14.2}}, "ground_state": {"method": "r²SCAN", "program": "our DFT code", "energy_above_hull_meV_per_atom": 0, "magnetic_order": "none"}, "run_times": {"this_property": ["Our DFT code, r²SCAN single point with Bader charges (32 atoms, 250 k-points): 17 s on 16 vCPUs (AMD EPYC)."]}}